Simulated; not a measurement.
{"material": "amorphous SiO₂/largely crystalline HfO₂ with an oxide layer of 75% B and 25% In", "family": "dipole layers between amorphous silica and largely crystalline hafnia", "design": {"dopant": "B", "codopant": "In", "share": 25}, "added_cations_1e14_per_cm2": {"B": 5.44, "In": 1.81}, "method": "Learned potentials made this structure. NEP89 quenched the two films, and PET-MAD relaxed them, and then, with every mass set to 25 u, melted the middle of the stack at 5000 K, held it at 3200 K for 4.5 ps, cooled it to 1400 K in 9 ps and then to 100 K, and relaxed it. r²SCAN at 500 eV (PAW, Γ point, dipole correction) then relaxed it for up to 12 steps, towards 0.12 eV/Å. Atoms tagged 0 stayed where the potentials put them, and those tagged 2 moved as one body. The undoped stacks' and crystalline oxides' values were calculated beforehand in the DFT code, with the same PAW files. A threshold shift is the vacuum step of a blank, which is the same stack with a layer of HfO₂, less this stack's.", "check_against_measurements": "This method missed its check: for six elements, differences between mean shifts were 0.32 V off, where 0.25 was allowed and predicting no change gives 0.44. That supports a large change's direction, and not its size. The other quantities are unchecked. No measured shift was compared for B. No measured shift was compared for In.", "limits": "There is no silicon channel, gate metal or fixed charge, and the layer was put at the interface by hand. The potentials have no explicit long-range electrostatics. PET-MAD's energies favour large dipoles more than r²SCAN's do, so it probably exaggerates differences between layers. The slab's free faces can set its gap. The melt's height is fixed by an assumed volume for each oxide, which the added thickness mostly repeats.", "note": "This is one small glass. Its step scatters from glass to glass by 0.6 to 1.2 V, depending on the layer, so only the mean of many is a prediction. A state's shares are as the DFT code divides it among the atoms, and another division would give other shares.", "zero_of_the_shifts": "The blank only adds HfO₂ to HfO₂, which should shift nothing, yet its vacuum step lies 0.26 ± 0.05 V from that of the stack with no layer, for an unknown cause. So the zero of these shifts is unsure by about that much, and those from the blank were mostly more negative than the measured ones. This layer's mean shift is negative from the blank and positive from the stack with no layer, so the calculation doesn't show which way it moves a threshold.", "threshold_shift_of_all_cells_V": {"mean": -0.153, "standard_error": 0.076, "cells": 126, "mean_from_the_stack_with_no_layer": 0.111}, "r2SCAN": {"vacuum_step_hafnia_less_silica_eV": -0.153, "slab_gap_eV": 3.14, "highest_filled_state_shares": {"O": 0.94, "Si": 0.0, "Hf": 0.05, "B": 0.0, "In": 0.0}, "lowest_empty_state_shares": {"O": 0.52, "Si": 0.06, "Hf": 0.08, "B": 0.03, "In": 0.31}, "threshold_shift_V": -0.874, "largest_force_left_eV_per_angstrom": 0.654, "dopants": {"B": {"effective_coordination_number": 2.9, "oxygen_bond_angstrom": 1.371, "share_of_its_oxygens_on_Si": 0.24, "share_of_its_oxygens_on_Hf": 0.59}, "In": {"effective_coordination_number": 4.71, "oxygen_bond_angstrom": 2.145, "share_of_its_oxygens_on_Si": 0.11, "share_of_its_oxygens_on_Hf": 0.67}}, "Si_O_Si_bridges": 45, "oxygens_on_one_Si": 6, "O_O_bonds": 0}, "structure_from_the_learned_potentials": {"cell_angstrom": [10.5, 10.5, 29.0], "elements": "O Si O Si O O O O O O Si O Si O O O O Si O Si O O O Si O O Si O O O O Si Si Si O O Si O Si O O O O O O O Si Si Si O Si O Si Si O Si O O O O Si O Si Si O O O O O O Si O O Hf O O O O O O O Hf O O Hf O O Hf Hf Hf Hf O O O O O Hf O O O O O Hf O Hf Hf Hf O Hf O Hf Hf O O O Hf O Hf Hf O O O O Hf O O O O O O Hf O O Hf O O Hf O O Hf Hf O O O O O O B In O B B B O O In O B B O O O O O", "tags": "10001100010110110101101110011001111100011100111000100111100001000000010011211212221112221112221121211221212112211211211221221222211222112112221111111111111111111111", "positions_angstrom": [[1.252, 3.341, 10.26], [8.499, 0.38, 6.615], [6.005, 5.307, 8.207], [9.253, 5.872, 7.15], [5.602, 2.605, 11.925], [7.018, 3.556, 9.997], [2.183, 1.842, 8.396], [8.112, 10.235, 8.058], [0.698, 2.908, 6.475], [6.459, 9.175, 9.986], [9.8, 2.844, 7.322], [7.871, 6.413, 10.766], [1.022, 1.96, 9.475], [5.594, 0.103, 7.588], [1.041, 5.088, 12.298], [8.15, 1.612, 11.319], [1.512, 9.627, 8.064], [6.058, 9.04, 11.6], [10.091, 1.973, 8.659], [9.297, 6.677, 10.072], [4.48, 4.12, 10.076], [7.318, 10.379, 5.603], [6.253, 1.097, 9.762], [2.452, 5.409, 12.961], [6.641, 10.176, 12.596], [7.854, 5.862, 6.318], [1.434, 7.113, 6.301], [10.249, 8.246, 13.556], [2.801, 8.113, 10.0], [1.994, 0.681, 6.035], [9.397, 4.352, 7.688], [10.438, 8.962, 12.164], [9.278, 1.534, 12.447], [0.278, 4.134, 11.277], [6.548, 7.707, 12.415], [4.406, 9.023, 11.792], [5.011, 2.874, 6.4], [5.503, 6.865, 6.1], [4.252, 7.87, 6.108], [10.014, 7.995, 10.875], [2.828, 1.006, 12.167], [1.177, 0.669, 10.452], [9.069, 6.907, 8.413], [4.816, 9.271, 5.392], [10.015, 5.236, 10.351], [2.852, 6.931, 12.459], [4.869, 4.069, 11.659], [2.5, 8.381, 8.456], [2.096, 2.129, 6.791], [8.59, 2.023, 6.592], [3.012, 8.264, 11.579], [5.71, 4.23, 5.819], [5.738, 3.947, 9.083], [7.136, 6.216, 12.188], [8.108, 6.96, 15.258], [6.766, 2.167, 10.82], [8.023, 5.539, 13.38], [1.685, 7.072, 7.92], [0.053, 6.23, 6.182], [9.991, 10.393, 6.309], [1.025, 9.971, 6.534], [3.527, 4.277, 12.494], [6.66, 10.376, 8.77], [6.28, 5.552, 6.606], [3.852, 8.416, 7.574], [5.303, 1.534, 5.518], [3.381, 3.003, 6.366], [5.571, 2.79, 7.944], [1.128, 8.597, 5.706], [10.13, 2.897, 12.155], [5.718, 0.02, 5.965], [2.946, 6.941, 5.615], [9.816, 0.473, 17.925], [8.037, 9.648, 18.136], [6.367, 9.329, 21.788], [9.602, 5.951, 17.697], [2.845, 8.732, 18.615], [6.365, 4.082, 21.79], [0.998, 5.234, 19.816], [8.118, 3.756, 23.601], [8.117, 9.008, 23.602], [4.615, 5.197, 22.083], [1.355, 2.839, 19.728], [1.001, 0.28, 19.95], [9.804, 1.676, 19.449], [9.866, 9.33, 21.785], [1.124, 1.314, 23.548], [8.116, 10.445, 22.075], [8.318, 4.518, 17.793], [3.026, 1.652, 19.478], [7.116, 0.333, 14.414], [9.869, 1.356, 21.594], [4.618, 1.314, 23.548], [2.863, 4.084, 21.79], [2.583, 2.827, 14.715], [9.946, 0.026, 12.237], [4.618, 10.444, 22.076], [4.584, 0.239, 19.947], [1.114, 3.754, 23.608], [4.832, 8.069, 19.633], [1.403, 8.961, 16.263], [6.366, 6.607, 21.599], [2.866, 7.86, 23.18], [4.648, 5.871, 15.643], [2.866, 2.607, 23.175], [3.527, 1.271, 14.057], [9.867, 2.61, 23.176], [8.577, 1.539, 13.891], [1.058, 9.525, 18.318], [1.112, 9.007, 23.602], [1.116, 5.195, 22.083], [9.702, 6.926, 19.384], [6.31, 0.38, 17.947], [2.869, 1.36, 21.588], [8.139, 0.315, 19.915], [3.054, 6.95, 19.504], [4.612, 3.754, 23.604], [6.327, 6.711, 19.505], [4.597, 9.534, 18.128], [9.869, 4.079, 21.789], [8.109, 1.317, 23.546], [0.951, 7.858, 19.597], [1.122, 6.567, 23.552], [1.115, 10.446, 22.075], [8.146, 5.444, 19.914], [2.871, 6.61, 21.596], [2.865, 9.335, 21.793], [9.866, 6.606, 21.598], [8.118, 6.566, 23.554], [9.75, 8.491, 17.694], [6.271, 1.671, 19.481], [6.364, 1.357, 21.59], [4.618, 9.004, 23.602], [6.367, 7.858, 23.18], [5.371, 1.137, 14.734], [7.881, 2.713, 18.847], [9.867, 7.862, 23.178], [4.645, 5.59, 20.042], [8.017, 8.095, 19.539], [6.364, 2.609, 23.173], [8.118, 5.196, 22.081], [4.616, 6.564, 23.558], [2.779, 0.557, 17.894], [4.651, 2.728, 19.186], [6.601, 5.578, 17.831], [5.851, 5.267, 12.025], [8.184, 4.609, 15.666], [0.723, 3.99, 19.319], [9.785, 8.417, 15.574], [2.555, 10.247, 14.668], [8.162, 5.625, 14.782], [2.645, 4.076, 15.248], [2.642, 9.397, 15.756], [10.133, 3.602, 18.565], [3.467, 6.261, 17.71], [6.24, 6.9, 16.224], [3.881, 9.102, 16.244], [3.768, 5.517, 16.64], [1.928, 0.311, 11.513], [6.342, 8.36, 17.628], [3.119, 4.286, 16.494], [1.69, 9.348, 11.914], [8.063, 9.747, 15.803], [2.261, 5.215, 14.536]]}, "structure_after_r2SCAN": {"cell_angstrom": [10.5, 10.5, 29.0], "elements": "O Si O Si O O O O O O Si O Si O O O O Si O Si O O O Si O O Si O O O O Si Si Si O O Si O Si O O O O O O O Si Si Si O Si O Si Si O Si O O O O Si O Si Si O O O O O O Si O O Hf O O O O O O O Hf O O Hf O O Hf Hf Hf Hf O O O O O Hf O O O O O Hf O Hf Hf Hf O Hf O Hf Hf O O O Hf O Hf Hf O O O O Hf O O O O O O Hf O O Hf O O Hf O O Hf Hf O O O O O O B In O B B B O O In O B B O O O O O", "tags": "10001100010110110101101110011001111100011100111000100111100001000000010011211212221112221112221121211221212112211211211221221222211222112112221111111111111111111111", "positions_angstrom": [[1.187, 3.484, 10.084], [8.499, 0.38, 6.615], [6.005, 5.307, 8.207], [9.253, 5.872, 7.15], [5.773, 2.716, 11.916], [7.072, 3.617, 9.921], [2.183, 1.842, 8.396], [8.112, 10.235, 8.058], [0.698, 2.908, 6.475], [6.399, 9.215, 9.94], [9.8, 2.844, 7.322], [7.797, 6.747, 10.645], [1.012, 2.025, 9.452], [5.594, 0.103, 7.588], [1.325, 5.274, 11.958], [8.344, 1.78, 11.2], [1.512, 9.627, 8.064], [5.991, 9.231, 11.55], [10.091, 1.973, 8.659], [9.285, 6.824, 10.073], [4.477, 4.051, 10.082], [7.318, 10.379, 5.603], [6.367, 1.138, 9.757], [2.572, 5.553, 12.888], [6.657, 10.378, 12.474], [7.854, 5.862, 6.318], [1.434, 7.113, 6.301], [10.266, 8.321, 13.524], [2.785, 8.123, 10.005], [1.994, 0.681, 6.035], [9.397, 4.352, 7.688], [10.444, 9.1, 12.166], [9.379, 1.73, 12.419], [0.346, 4.286, 11.203], [6.343, 7.87, 12.356], [4.348, 9.316, 11.684], [5.011, 2.874, 6.4], [5.503, 6.865, 6.1], [4.252, 7.87, 6.108], [10.036, 8.147, 10.844], [2.792, 1.231, 12.105], [1.132, 0.773, 10.462], [9.069, 6.907, 8.413], [4.816, 9.271, 5.392], [9.893, 5.36, 10.45], [3.014, 7.097, 12.481], [4.952, 4.128, 11.644], [2.5, 8.381, 8.456], [2.096, 2.129, 6.791], [8.59, 2.023, 6.592], [3.026, 8.422, 11.57], [5.71, 4.23, 5.819], [5.738, 3.947, 9.083], [7.044, 6.454, 12.028], [7.711, 7.326, 14.93], [6.9, 2.24, 10.776], [7.98, 5.799, 13.161], [1.685, 7.072, 7.92], [0.053, 6.23, 6.182], [9.991, 10.393, 6.309], [1.025, 9.971, 6.534], [3.682, 4.356, 12.603], [6.66, 10.376, 8.77], [6.28, 5.552, 6.606], [3.852, 8.416, 7.574], [5.303, 1.534, 5.518], [3.381, 3.003, 6.366], [5.571, 2.79, 7.944], [1.128, 8.597, 5.706], [10.297, 3.063, 12.158], [5.718, 0.02, 5.965], [2.946, 6.941, 5.615], [9.877, 1.219, 17.477], [8.101, 10.348, 17.752], [6.429, 10.133, 21.34], [9.582, 6.808, 17.085], [2.922, 9.483, 18.279], [6.427, 4.886, 21.341], [1.024, 6.03, 19.357], [8.18, 4.56, 23.152], [8.179, 9.811, 23.153], [4.677, 6.0, 21.634], [1.474, 3.638, 19.159], [1.11, 1.078, 19.461], [9.883, 2.432, 18.981], [9.928, 10.134, 21.336], [1.186, 2.118, 23.099], [8.178, 11.249, 21.626], [8.305, 5.236, 17.448], [3.085, 2.379, 18.977], [7.081, 0.681, 14.259], [9.931, 2.16, 21.145], [4.68, 2.118, 23.099], [2.926, 4.887, 21.342], [2.374, 3.012, 14.78], [9.987, 0.176, 12.32], [4.68, 11.248, 21.627], [4.657, 0.996, 19.503], [1.176, 4.558, 23.16], [4.88, 8.813, 19.256], [1.587, 9.227, 16.038], [6.428, 7.41, 21.15], [2.928, 8.664, 22.731], [4.478, 6.172, 15.353], [2.928, 3.411, 22.726], [3.474, 1.605, 13.994], [9.929, 3.414, 22.727], [8.562, 1.869, 13.779], [1.148, 10.237, 17.862], [1.174, 9.811, 23.154], [1.178, 5.998, 21.634], [9.796, 7.676, 18.96], [6.387, 1.071, 17.506], [2.931, 2.164, 21.139], [8.215, 1.095, 19.473], [3.082, 7.669, 19.09], [4.674, 4.558, 23.155], [6.386, 7.486, 19.066], [4.682, 10.232, 17.774], [9.932, 4.883, 21.34], [8.171, 2.121, 23.097], [1.01, 8.634, 19.215], [1.184, 7.37, 23.103], [1.177, 11.25, 21.626], [8.239, 6.22, 19.437], [2.933, 7.414, 21.147], [2.927, 10.138, 21.344], [9.928, 7.41, 21.15], [8.18, 7.37, 23.105], [9.841, 9.237, 17.4], [6.32, 2.395, 19.036], [6.427, 2.16, 21.141], [4.68, 9.808, 23.153], [6.429, 8.662, 22.731], [5.33, 1.505, 14.584], [7.921, 3.451, 18.418], [9.929, 8.666, 22.729], [4.7, 6.358, 19.595], [8.105, 8.844, 19.177], [6.426, 3.413, 22.724], [8.18, 6.0, 21.632], [4.679, 7.367, 23.109], [2.976, 1.223, 17.366], [4.714, 3.456, 18.739], [6.551, 6.282, 17.437], [5.841, 5.428, 11.787], [8.175, 5.015, 15.423], [0.781, 4.775, 18.85], [9.609, 8.359, 15.504], [2.735, 10.409, 14.409], [7.956, 6.0, 14.544], [2.468, 4.292, 15.213], [2.796, 9.557, 15.495], [10.15, 4.419, 18.15], [3.306, 6.813, 17.333], [5.806, 7.582, 15.895], [4.095, 9.258, 15.932], [3.611, 5.913, 16.384], [1.921, 0.456, 11.509], [6.394, 8.986, 17.303], [2.974, 4.652, 16.415], [1.7, 9.485, 11.898], [8.067, 10.095, 15.55], [2.09, 5.355, 14.382]]}, "run_times": ["melt and quench of 2 cells with the learned potential PET-MAD, 64 runs (164 atoms): 2,029 to 5,369 s each on 4 vCPUs (AMD EPYC, Intel Xeon).", "r²SCAN relaxation, 127 runs (164 atoms): 110 to 740 s each on 16 vCPUs (AMD EPYC, Intel Xeon).", "HSE06 single point, 4 runs (164 atoms): 589 to 679 s each on 16 vCPUs (AMD EPYC)."]}